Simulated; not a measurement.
{"property": "migration barrier of a dopant or an impurity", "host": "Cu", "host_structure": "fcc", "guest": "W", "defect": "W on a site of Cu, paired with a vacancy of Cu", "definition": "The highest point of the lowest path that was found on which the guest can travel without end in at least one direction, counted from the defect's lowest form (a form is a relaxed local minimum). As for diffusion in equilibrium, the path needn't pass through that form, though a guest that starts there has to get out of it first. Only paths on which the vacancy stays within 3.6 Å of the guest's site count, so the path has any way that the vacancy needs round the guest as well as their exchange. It leaves out the energy to form the vacancy.", "method": "Plane-wave PAW DFT in our DFT code, on the host's r²SCAN lattice, with the supercell fixed and all atoms free. Forms were relaxed from many starts and joined by climbing-image elastic bands, in r²SCAN at 420 eV, in 108 sites with 2×2×2 k-points. In all it took 8 relaxations and 7 bands in r²SCAN. r²SCAN's barrier is from single points on the deciding structures, at 520 eV with 4×4×4 k-points. The moments were free, from one start in which none was reversed. There is no zero-point, thermal, spin–orbit or added dispersion term.", "known_errors": "r²SCAN missed 10 measured activation energies of solutes in Cu and Al by 0.23 eV on average (at worst 0.56 too low). No other host was checked. The search can miss a lower form or path. A second one, with other random starts and twice the effort, moved 3 of 97 barriers by over 0.1 eV. VASP, on the same structures, came within 0.02 eV of 18 r²SCAN barriers of closed-shell defects in hosts with a gap, on average, and 0.11 at worst.", "migration_barrier_eV": {"r2SCAN": 1.16}, "r2SCAN_barrier_is_for_travel": "in all three dimensions", "highest_hop_in_which_the_guest_moves": {"top_over_the_lowest_form_eV": {"r2SCAN": 1.16}, "top_over_its_own_lower_end_in_r2SCAN_as_relaxed_eV": 1.03}, "diffusion_by_thermal_vacancies": {"about": "The activation energy is the formation energy, less the binding (positive if they attract), plus the migration barrier, all in r²SCAN.", "r2SCAN_vacancy_formation_eV": 1.18, "r2SCAN_binding_of_the_lowest_pair_eV": 0.03, "r2SCAN_activation_energy_eV": 2.31}, "directions": {"about": "These are r²SCAN's as relaxed, and those by extent count from form A. Directions and planes are in the conventional cell, and stand for their equivalents, which together may span more dimensions than one path does. All but the lowest had a lighter search, and so are upper bounds.", "r2SCAN_barriers_by_extent_of_travel_eV": {"in all three dimensions": 1.11}}, "path": {"about": "Structures and energies here are r²SCAN's as relaxed, before the final single points, and energies count from form A. A letter stands for all of a form's copies by symmetry, and a hop may be taken either way. Up to five of the lowest forms are listed, with those on the path. Other atoms than those named may lie well off their sites.", "forms": {"A": {"r2SCAN_energy_eV": 0.0, "is": "W on a site of Cu, with a site of Cu empty 3.6 Å from its own. Nearest to the guest are 12 Cu at 2.56 to 2.57 Å."}, "B": {"r2SCAN_energy_eV": 0.09, "is": "W on a site of Cu, with a site of Cu empty 2.5 Å from its own. Nearest to the guest are 11 Cu at 2.53 to 2.62 Å."}}, "hops": [{"hop": 1, "between": ["B", "A"], "largest_moves": "Cu by 2.4 Å", "r2SCAN_energies_along_it_eV": [0.09, 0.24, 0.56, 0.74, 0.56, 0.18, 0.0]}, {"hop": 2, "between": ["B", "B"], "largest_moves": "W by 2.3 Å", "r2SCAN_energies_along_it_eV": [0.09, 0.26, 0.78, 1.11, 0.81, 0.24, 0.09], "is_the_highest": true}], "a_sequence_of_hops_that_repeats": [1, 2, 1], "at_the_highest_saddle": "Nearest to the guest are 4 Cu at 2.43 Å and 4 Cu at 2.72 Å."}, "r2SCAN_as_relaxed_by_sites_in_the_supercell_eV": {"108": 1.11}, "structures": {"about": "The cells are the host's r²SCAN ones. The atoms are those within 4.5 Å of the guest, in Å from it, as r²SCAN relaxed them. The saddle needn't lie beside the lowest form.", "space_group": "Fm-3m (225)", "conventional_cell_ang": [[3.577, 0.0, 0.0], [0.0, 3.577, 0.0], [0.0, 0.0, 3.577]], "supercell_ang": [[0.0, 0.0, 10.73], [10.73, 0.0, 0.0], [0.0, 10.73, 0.0]], "lowest_form": ["W 0.00 0.00 0.00", "Cu -1.84 -1.79 0.00", "Cu -1.84 1.79 0.00", "Cu -1.84 0.00 1.79", "Cu -1.84 0.00 -1.79", "Cu 0.00 1.81 1.81", "Cu 0.00 1.81 -1.81", "Cu 0.00 -1.81 -1.81", "Cu 0.00 -1.81 1.81", "Cu 1.82 -1.82 0.00", "Cu 1.82 0.00 -1.82", "Cu 1.82 1.82 0.00", "Cu 1.82 0.00 1.82", "Cu 0.00 0.00 3.59", "Cu 0.00 -3.59 0.00", "Cu 0.00 3.59 0.00", "Cu 0.00 0.00 -3.59", "Cu 3.60 0.00 0.00", "Cu -3.59 -1.78 1.78", "Cu -3.59 1.78 1.78", "Cu -3.59 -1.78 -1.78", "Cu -3.59 1.78 -1.78", "Cu -1.80 3.58 1.79", "Cu -1.80 1.79 3.58", "Cu -1.80 -1.79 3.58", "Cu -1.80 -3.58 1.79", "Cu -1.80 -3.58 -1.79", "Cu -1.80 3.58 -1.79", "Cu -1.80 -1.79 -3.58", "Cu -1.80 1.79 -3.58", "Cu 1.80 1.80 3.58", "Cu 1.80 3.58 -1.80", "Cu 1.80 3.58 1.80", "Cu 1.80 -3.58 1.80", "Cu 1.80 -3.58 -1.80", "Cu 1.80 -1.80 3.58", "Cu 1.80 -1.80 -3.59", "Cu 1.80 1.80 -3.59", "Cu 3.60 -1.79 -1.79", "Cu 3.60 1.79 1.79", "Cu 3.60 -1.79 1.79", "Cu 3.60 1.79 -1.79"], "highest_saddle": ["W 0.00 0.00 0.00", "Cu -0.95 0.95 -2.02", "Cu 0.95 -0.95 2.02", "Cu -0.95 0.95 2.02", "Cu 0.95 -0.95 -2.02", "Cu -0.85 2.59 0.00", "Cu -2.59 0.85 0.00", "Cu 2.59 -0.85 0.00", "Cu 0.85 -2.59 0.00", "Cu 0.87 2.62 1.77", "Cu -2.62 -0.87 1.77", "Cu 0.87 2.62 -1.77", "Cu 2.62 0.87 1.77", "Cu -2.62 -0.87 -1.77", "Cu -0.87 -2.62 1.77", "Cu 2.62 0.87 -1.77", "Cu -0.87 -2.62 -1.77", "Cu 2.63 2.63 0.00", "Cu -2.63 -2.63 0.00", "Cu 0.91 0.91 3.66", "Cu -0.91 -0.91 3.66", "Cu 0.91 0.91 -3.66", "Cu -0.91 -0.91 -3.66", "Cu -2.69 2.69 1.79", "Cu -2.69 2.69 -1.79", "Cu 2.69 -2.69 1.79", "Cu 2.69 -2.69 -1.79"]}, "warnings_in_any_run_including_those_set_aside": {"cutoff_below_recommended": "The cutoff of 420 eV is below the recommended 500 eV.", "lost_moment": "An atom or the cell lost its initial magnetic moment."}, "run_times": ["a stretch of the search, which is many r²SCAN relaxations and elastic bands, in our DFT code (107 atoms): 6,325 s on 32 vCPUs (AMD EPYC).", "r²SCAN single point, at the higher cutoff and on the finer mesh, in our DFT code, 3 runs (107 atoms): 756 to 932 s each on 16 vCPUs (AMD EPYC).", "r²SCAN single point, at the higher cutoff and on the finer mesh, in our DFT code, 3 runs (107 atoms): 490 to 624 s each on 32 vCPUs (AMD EPYC).", "r²SCAN relaxation and single point of a cell without the pair, in our DFT code, 3 runs (107 to 108 atoms): 389 to 775 s each on 16 vCPUs (AMD EPYC).", "r²SCAN relaxation and single point of a cell without the pair, in our DFT code (108 atoms): 751 s on 32 vCPUs (AMD EPYC)."]}